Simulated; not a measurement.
{"formula": "AgNiSe2", "space_group": "R-3m", "property": "optical response and colour of a metal", "method": {"name": "r²SCAN", "program": "dft", "known_error": "In our tests on 21 metals, its reflectance near 633 nm missed the measured one by 4 percentage points in the median, but by 19 to 28 in copper, TiN and AuAl₂, and in an earlier test by 38 in VN."}, "notes": ["The spectrum is that of independent particles, without local fields or spin–orbit coupling. The free electrons' damping isn't calculated, but taken as 0.1 eV. The transitions between bands are smeared by 0.1 eV, and their lifetimes, which would smooth peaks and dips, are left out.", "A reflectance is a flat surface's at normal incidence, and the colour is that of its mirror reflection in daylight. They and ε are means over polarisations. The film is free-standing and has that mean ε, and the sunlight is AM1.5G. The sphere is far smaller than the wavelength, and a value for a range is a mean over photon energy.", "r²SCAN puts the filled d bands of Ag too high, so any transitions from them begin too low, in a true metal by some tenths of an eV. These are the figures of the magnetic order that is given, and can change much with that order. The plasma energy and colour can be far off if the moments are false.", "The lowest plasmon is taken as the first energy at which ε₁ rises through zero with an ε₂ under 2, or under 5 if that zero is sharp. The strongest peak of energy loss can lie far higher. Over 8 eV ε₁ often grazes zero, so the plasmon can be many eV wide, and another zero could have counted. Its energy hasn't been tested against measurement.", "The remaining notes are on the crystal's structure and ground state.", "Without a U, r²SCAN can turn an insulating sulfide or selenide with moments into a metal, as r²SCAN did GaV₄S₈ in our tests, though most such metals had no gap in HSE06 either.", "r²SCAN can give a metal moments that are too large, or that the real one lacks, and can choose the wrong order."], "structure": {"cell": {"a": 3.601, "c": 19.53}, "sites": [["Ag", "3a", 0, 0, 0], ["Ni", "3b", 0, 0, 0.5], ["Se", "6c", 0, 0, 0.2349]], "relaxed_in": "r²SCAN", "starting_structure": "a calculated one from the Alexandria database"}, "values": {"unscreened_plasma_energy_of_free_electrons_eV": 4.37, "least_unscreened_plasma_energy_over_polarisations_eV": 3.97, "polarisation_of_plasmon_and_onset": "across c", "lowest_plasmon_eV": 17.72, "interband_onset_eV": null, "reflectance_percent": {"450 nm": 42, "550 nm": 50, "633 nm": 54, "650 nm": 54}, "permittivity_at_633_nm": {"ε1": -3.8, "ε2": 15}, "interband_ε2": {"0.5 eV": 50, "0.75 eV": 28, "1 eV": 11, "1.25 eV": 17, "1.5 eV": 19, "2 eV": 14, "3 eV": 6.6, "5 eV": 6.4}, "plasmonic_quality_−ε1/ε2_at_633_nm": 0.26, "colour_CIELAB": {"L*": 77, "a*": -1, "b*": 9, "C*": 9}, "sunlight_absorbed_by_an_opaque_piece_percent": 45, "daylight_through_a_10_nm_film_percent": 36, "width_of_hyperbolic_range_eV": 0.0, "absorption_of_a_small_sphere_in_water_um2_per_um3": {"400 to 700 nm": 26, "700 to 1350 nm": 7.7}, "mean_interband_ε2_from_800_to_2500_nm": 23}, "ground_state": {"method": "r²SCAN", "program": "dft", "energy_above_hull_meV_per_atom": 49, "magnetic_order": "ferromagnetic"}, "notes_on_the_results": {"notes": ["The free electrons' plasma energy is 4.37 eV (4.6 across c and 4.0 along c). The plasmon is given for light polarised across c, where the crystal conducts best. That polarisation's ε₁ first rises through zero at 1.19 eV, but with an ε₂ of 20 that is too damped to count as a plasmon. The lowest zero that is sharp, or has little loss, is the plasmon at 17.72 eV.", "Up to 8 eV, the mean ε₂ of the transitions between bands has local peaks of 51 at 0.5 eV, 19 at 1.4 eV, 9.4 at 4.4 eV and 5.9 at 6.3 eV. For light polarised across c, the ε₂ of the transitions between bands is already over 1 at 0.3 eV, the lowest energy that is looked at, so no onset is given. A clear window, in which it stays under 1 just above the plasmon, is looked for only where the plasmon lies under 5 eV.", "At 633 nm, depending on the polarisation, it reflects 58% across c and 48% along c, a contrast of 9 points by the unrounded values.", "Between 0.5 and 5 eV, a small sphere of it in water absorbs with its most prominent peak at 3.20 eV, where its cross-section for each volume is 45 μm² per μm³ and ε is −1.2 + 5.2i for the polarisation that absorbs most. By 5 eV that cross-section has risen further, to 65. The sphere's plasmon needs ε₁ near −3.5 and a small ε₂.", "From 5.95 eV to 8 eV, the highest that is looked at, ε₁ is negative for one polarisation and positive for another, and that is the widest of several such stretches. But to count as hyperbolic it has to be larger in size than ε₂ in both, and no such range is 0.05 eV wide. Within that stretch it comes nearest at 7.80 eV, where ε is 0.88 + 3.8i across c and −0.70 + 3.0i along c."]}, "run_times": {"this_property": ["r²SCAN single point with independent-particle optics (4 atoms, 3,200 k-points, 64 bands, k·p interpolation between the k-points, spin-polarised): 1.8 min on 16 vCPUs (Intel Xeon)."]}}